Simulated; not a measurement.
{"formula": "Sb2Te3", "space_group": "R-3m", "property": "infrared spectrum", "method": {"name": "r²SCAN+rVV10, from the harmonic vibrations at Γ and the Born charges, with the response to a field in r²SCAN", "program": "dft", "known_error": "In our tests of r²SCAN on 200 measured infrared and Raman lines of 41 crystals, half of the frequencies were within 1.6% and nine in ten within 7%, soft ones worst, but no intensity was compared with a measurement."}, "notes": ["By symmetry, the optical modes are 2A1g + 2Eg, seen in Raman spectra alone; and 2A2u + 2Eu, seen in infrared spectra alone.", "The lines are at their harmonic, transverse frequencies. Stability away from Γ wasn't calculated. Intensities are areas, averaged over directions and for a mole of the formula as it's written. A relative one has the largest as 100, and is null where symmetry forbids the line. Brackets give the direction of the field that is absorbed. Only the main shares of the kinetic energy are given. A line with no motion named may still stretch bonds.", "The remaining notes are on the crystal's structure and ground state.", "The ground state's two gaps alone don't show whether spin–orbit coupling has inverted the bands.", "Without spin–orbit coupling, a narrow gap in r²SCAN+rVV10 of a compound of Sb, Te, Hg or Tl can be too wide as well as too narrow.", "With spin–orbit coupling a gap in r²SCAN+rVV10 is usually too narrow, unless the bands are inverted, so it needn't be nearer the real one than the gap without."], "caution": "Some of these results are doubtful; see the notes after them.", "values": {"infrared_active_lines": 4, "strongest_line_cm-1": null}, "structure": {"cell": {"a": 4.284, "c": 31}, "sites": [["Sb", "6c", 0, 0, 0.3971], ["Te", "3a", 0, 0, 0], ["Te", "6c", 0, 0, 0.2148]], "relaxed_in": "r²SCAN+rVV10", "starting_structure": "a measured one from the Crystallography Open Database"}, "measured": ["The measured highest Raman-active phonon that isn't an LO mode is 165 cm⁻¹, at room temperature, by Raman spectroscopy, on a single crystal (Sultana et al., arXiv:1804.02131, 2018).", "A measured frequency includes anharmonicity, which a harmonic one leaves out, and a mode that the measurement doesn't see can lie higher."], "ground_state": {"method": "r²SCAN+rVV10", "program": "dft", "energy_above_hull_meV_per_atom": 0, "magnetic_order": "none"}, "notes_on_the_results": {"notes": ["In r²SCAN+rVV10 the least direct gap is only 0.29 eV, which is too small for us to rely on the response to a field. So the spectrum's numbers are only as calculated, and none but the number of lines counts as a value.", "The Born charges, as means over directions and each element's atoms, are 7.14 for Sb and −4.76 for Te.", "Spin–orbit coupling more than halves the gap in r²SCAN+rVV10, so these values, which leave it out, may be far off.", "The remaining notes are on the crystal's structure and ground state.", "Learned potentials relaxed some other structures of this formula and put them higher, and DFT didn't calculate them, so one may still be lower."]}, "run_times": {"this_property": ["r²SCAN+rVV10 finite-difference Γ-point phonons with their ground state (5 atoms, 338 k-points): 3.6 min on 16 vCPUs (Intel Xeon).", "r²SCAN DFPT permittivity and Born charges with their ground state, 2 runs (5 atoms): 59 min (338 k-points, 12,544-point k-mesh for the field's response in a reduced basis) and 61 min (968 k-points, 14,400-point k-mesh for the field's response in a reduced basis) on 32 vCPUs (AMD EPYC).", "Together these used 65 vCPU-hours."]}}